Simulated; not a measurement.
{"formula": "RaAmTa2O7", "space_group": "Immm", "property": "magnetic ground state among collinear orders", "method": {"name": "r²SCAN", "program": "dft", "known_error": "On compounds of Ce, Yb and the actinides in our tests, it told rightly whether a magnet has a net moment or is an antiferromagnet in 29 of 41, and gave moments to 30 of 43 that have no magnetic order."}, "notes": ["The moments are spins alone, and a site's is that within a sphere whose radius is about 0.4 of its atom's shortest bond.", "A label such as Am1 counts that element's sites, in the structure's order.", "The values with spin–orbit coupling rest on a further run, with no atom moved and the spins started along c. All the others leave it out.", "Nearly all the compounds of Am and Ra from which the hull is built are copies of like elements' compounds, so a missing competing phase is likelier than usual.", "A partly filled 5f shell has several states in r²SCAN, and a calculation can end in one that is up to 0.1 eV per atom above the lowest, with another gap and another ranking of the magnetic orders. In our tests against measurement, r²SCAN bound trivalent americium too weakly, by about 0.8 eV for each Am atom, and tetravalent by 0.4. So it can make americium divalent where it really isn't.", "The moments on americium are the spins alone, without the orbital moment. In trivalent americium, the usual kind, the orbital moment cancels the spin, so americium may really have no moment.", "r²SCAN puts the filled 5f levels of americium too high and the empty ones too low, which can close a gap.", "Without a U, r²SCAN can turn an insulating oxide or halide with moments into a metal.", "r²SCAN can give a metal moments that are too large, or that the real one lacks, and can choose the wrong order."], "caution": "Some of these results are doubtful; see the notes after them.", "values": {"magnetic_order": "antiferromagnetic", "kind_of_order_is_decided_in_this_method": true, "net_moment_μB_per_formula_unit": 0.0, "site_moments_μB": {"Am1": [6.13, -6.13], "Am2": [6.13, -6.13]}, "with_spin_orbit": {"sizes_of_spin_moments_μB": {"Am": 5.91}}, "without_it_on_the_same_k_points": {"sizes_of_spin_moments_μB": {"Am": 6.13}}, "list_of_orders": [{"order": "the ground state's order (spins opposed in all of the Am1–Am2 pairs at 3.94 Å, all of the Am1–Am1 pairs at 4.01 Å, none of the Am1–Am2 pairs at 5.62 Å and half at 10.52 Å)", "energy_meV_per_magnetic_atom": -2.0}, {"order": "spins opposed in none of the Am1–Am2 pairs at 3.94 Å, none of the Am1–Am1 pairs at 4.01 Å, none of the Am1–Am2 pairs at 5.62 Å and all at 10.52 Å", "energy_meV_per_magnetic_atom": -0.2}, {"order": "parallel spins", "energy_meV_per_magnetic_atom": 0}, {"order": "spins opposed in none of the Am1–Am2 pairs at 3.94 Å, all of the Am1–Am1 pairs at 4.01 Å, all of the Am1–Am2 pairs at 5.62 Å and half at 10.52 Å", "energy_meV_per_magnetic_atom": 11.7}]}, "structure": {"cell": {"a": 4.011, "b": 7.876, "c": 20.67}, "sites": [["Ra", "4i", 0, 0, 0.2382], ["Am", "2a", 0, 0, 0], ["Am", "2d", 0.5, 0, 0.5], ["Ta", "8l", 0, 0.251, 0.3994], ["O", "4h", 0, 0.208, 0.5], ["O", "4i", 0, 0, 0.3905], ["O", "4j", 0.5, 0, 0.0767], ["O", "8l", 0, 0.2494, 0.0887], ["O", "8l", 0, 0.295, 0.3109]], "relaxed_in": "r²SCAN", "starting_structure": "a guess, made by putting other elements into another crystal's structure, with its cell estimated from like compounds, by learned potentials and a fit to DFT's volumes"}, "ground_state": {"method": "r²SCAN", "program": "dft", "energy_above_hull_meV_per_atom": 0}, "notes_on_the_results": {"notes": ["By their coarse meshes of k-points, the list's energies can be several meV off.", "Spins are opposed in all of the Am1–Am2 pairs at 3.94 Å and in all of the Am1–Am1 pairs at 4.01 Å. The pairs that O bridges at over 140° are Am–O–Am at 5.62 Å (170°), all parallel.", "This is the lowest state found from 12 collinear starts. The list's distances and energies, per Am, are from rougher runs with fewer k-points, on the structure relaxed from parallel spins. With the two compared states relaxed and with the full k-points, this state lies 5.2 meV per Am below parallel spins. The list leaves out further states, from +5.4 up.", "Spin–orbit coupling takes the ground state's density of states at the Fermi level from 0.31 to 0.23 per eV per atom."]}}